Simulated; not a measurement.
{"formula": "Zr2VAgN", "space_group": "P4/mmm", "property": "relaxed structure and formation energy", "method": {"name": "r²SCAN", "program": "dft", "known_error": "On magnetic metals in our tests, it missed measured formation enthalpies by 0.08 eV per atom and volumes by 2% on average. Its competing phases and elements may have used any of our builds. Put on one zero, their energies agreed within 0.13 meV per atom in nine of ten, but about one magnetic run in fifty ended in another state."}, "notes": ["A learned potential took the relaxation's first steps, and DFT finished it. No distortion of lower symmetry was looked for, except any that an order of spins or orbitals brings, so the crystal may be unstable against one.", "The hull is built from a list of measured and predicted phases of these elements, in the same method. Most of those were relaxed by a learned potential and then loosely by DFT, which in a few left the potential's cell as it was.", "In our tests the cohesive energies of 22 transition metals missed by 0.4 eV per atom on average, and a compound carries its elements' errors in proportion.", "The states at the Fermi level are averaged over about 0.1 eV.", "The formation energy is relative to ω-Zr (lower in r²SCAN than its usual form), bcc V, fcc Ag and N₂ molecules.", "Our list of phases has no other structure of this formula, so none was compared.", "r²SCAN can give a metal moments that are too large, or that the real one lacks, and can choose the wrong order."], "values": {"formation_energy_eV_per_atom": -0.786, "energy_above_hull_meV_per_atom": 56, "cohesive_energy_eV_per_atom": 5.53, "band_gap_eV": 0.0, "states_at_fermi_level_per_eV_per_atom": 0.54, "unenhanced_sommerfeld_coefficient_mJ_per_K2_per_mol_of_atoms": 1.27, "density_g_per_cm3": 7.3, "volume_Å3_per_atom": 16.16, "magnetic_order": "antiferromagnetic", "kind_of_order_is_decided_in_this_method": true, "net_moment_μB_per_formula_unit": 0.0, "dimensions_of_bonding": 3, "is_polar": false, "nearest_neighbours_Å": {"V–N": 2.0, "Zr–N": 2.24, "Zr–Ag": 3.01}, "neighbours": {"Zr": "2 N at 2.24 Å (180° apart), 4 V at 3.01 Å, 4 Ag at 3.01 Å and 4 Zr at 3.17 Å", "V": "2 N at 2.00 Å (180° apart), 8 Zr at 3.01 Å and 4 Ag at 3.17 Å", "Ag": "8 Zr at 3.01 Å and 4 V at 3.17 Å [cuboctahedron]", "N": "2 V at 2.00 Å (180° apart) and 4 Zr at 2.24 Å [NV₂Zr₄ octahedron]"}, "lowest_mixture_of_other_formulas": [{"formula": "Zr2AgN", "space_group": "Cmcm", "share_of_atoms": 0.8, "formation_energy_eV_per_atom": -1.052, "structure_is_from": "Alexandria"}, {"formula": "V", "share_of_atoms": 0.2}], "energy_above_that_mixture_meV_per_atom": 56}, "structure": {"cell": {"a": 4.489, "c": 4.008}, "sites": [["Zr", "2e", 0, 0.5, 0.5], ["V", "1a", 0, 0, 0], ["Ag", "1c", 0.5, 0.5, 0], ["N", "1b", 0, 0, 0.5]], "relaxed_in": "r²SCAN", "before_relaxation": {"source": "a calculated one from the Alexandria database", "space_group": "P4/mmm", "cell": {"a": 4.573, "c": 3.888}, "sites": [["Zr", "2e", 0, 0.5, 0.5], ["V", "1a", 0, 0, 0], ["Ag", "1c", 0.5, 0.5, 0], ["N", "1b", 0, 0, 0.5]]}}, "run_times": {"relaxation_and_ground_state": ["The learned potential PET-OMat, first guess at the structure, which DFT may not use (5 atoms): 7 s on 4 vCPUs (Intel Xeon).", "r²SCAN single point, 17 runs: from 5 s (5 atoms, 384 k-points, light settings) to 28 s (10 atoms, 512 k-points, spin-polarised) on 4 vCPUs (AMD EPYC), summing to 3.7 min.", "r²SCAN single point, 3 runs (spin-polarised): from 14 s (20 atoms, 96 k-points, light settings) to 16 s (10 atoms, 512 k-points) on 16 vCPUs (AMD EPYC), summing to 45 s.", "r²SCAN relaxation, 3 runs (5 atoms, spin-polarised): from 18 s (448 k-points, 5 steps) to 19 s (432 k-points, 7 steps) on 4 vCPUs (AMD EPYC), summing to 55 s.", "r²SCAN relaxation, 3 runs (spin-polarised): from 13 s (10 atoms, 256 k-points, 5 steps) to 44 s (20 atoms, 120 k-points, 6 steps) on 16 vCPUs, summing to 72 s.", "r²SCAN single point with band energies (10 atoms, 512 k-points, bands at 148 k-points, spin-polarised): 20 s on 16 vCPUs (AMD EPYC).", "Together these used 55 vCPU-minutes."]}}